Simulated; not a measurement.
{"formula": "CaS2O6", "space_group": "R3", "property": "band gap", "method": {"name": "HSE06, without phonons or spin–orbit coupling, but for the values that name the coupling", "program": "dft"}, "notes": ["HSE06's band edges were sought on its k-mesh, at points where the ground state's bands lie at or near their edges, and where its own levels pointed to a narrower gap. So a place that symmetry doesn't fix is usually taken from those bands, and is only rough.", "Coordinates of k are in the reciprocal axes of the conventional cell."], "values": {"band_gap_eV": 7.17, "gap_type": "indirect", "valence_top_at": "zone-boundary point k = (0, 0, 1.5)", "conduction_bottom_at": "Γ", "least_direct_gap_eV": 7.44, "least_direct_gap_at": "near k = (0, 0, 1.23)", "band_gap_with_spin_orbit_eV": 7.17}, "structure": {"cell": {"a": 5.571, "c": 16.644}, "sites": [["Ca", "3a", 0, 0, 0], ["S", "3a", 0, 0, 0.2693], ["S", "3a", 0, 0, 0.398], ["O", "9b", 0.1252, 0.3829, 0.0853], ["O", "9b", 0.1269, 0.7446, 0.9153]], "relaxed_in": "r²SCAN+rVV10", "starting_structure": "a calculated one from the Alexandria database"}, "ground_state": {"method": "r²SCAN+rVV10", "program": "dft", "energy_above_hull_meV_per_atom": 121, "band_gap_eV": 6.1, "magnetic_order": "none"}, "notes_on_the_results": {"notes": ["Spin–orbit coupling doesn't change the gap in r²SCAN on this structure, and so is taken not to change HSE06's."], "on_the_method": {"known_error": "In our tests on 19 crystals other than halides to which it gave over 6 eV, HSE06 missed the measured gap, mostly an edge of absorption, by 0.65 eV on average, and was usually too narrow."}}, "run_times": {"this_property": ["HSE06 single point with band energies (9 atoms, 50 k-points, bands at 4 k-points): 13 s on 16 vCPUs (AMD EPYC).", "r²SCAN single point, 2 runs (9 atoms): 7 s (4×4×4 k-mesh) and 12 s (320 k-points) on 4 vCPUs (AMD EPYC).", "r²SCAN single point with band energies, 3 runs (9 atoms, 4×4×4 k-mesh): from 9 s (bands at 52 k-points) to 15 s (bands at 90 k-points) on 4 vCPUs (AMD EPYC), summing to 36 s.", "r²SCAN+SOC single point with band energies (9 atoms, 4×4×4 k-mesh, with a search for the band edges over many further k-points): 14 s on 16 vCPUs (AMD EPYC).", "Together these used 11 vCPU-minutes.", "Of these, the runs added for a study of the band edges with spin–orbit coupling (methods run: r²SCAN, r²SCAN+SOC) used 7.4 vCPU-minutes.", "A calculation may also rest on runs that weren't added for it."]}}